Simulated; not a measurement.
{"formula": "ZnS2O7", "space_group": "P-1", "property": "lattice thermal conductivity", "of": {"temperature_K": 600}, "method": {"name": "the phonons' Boltzmann equation with three-phonon, four-phonon and isotope scattering, and wave-like tunnelling between branches, on forces from r²SCAN", "program": "The DFT code, phono3py 4.13 and FourPhonon 1.3, with our own scripts for the force constants", "known_error": "In our tests near 300 K, some in PBEsol, crystals that were too anharmonic for this method or had imaginary modes came out at 0.3 to 4 times the measured value."}, "notes": ["The crystal is taken as perfectly ordered, and any mixing of its elements on one kind of site, as in a solid solution, would usually lower the conductivity, and greatly if their masses differ widely.", "An element's sites are numbered in the order in which the structure lists them.", "Wavevectors q are in the reciprocal axes of the conventional cell.", "The remaining notes are on the crystal's structure and ground state.", "The gap in r²SCAN is typically 20 to 30% too narrow, by our tests."], "caution": "Some of these results are doubtful; see the notes after them.", "structure": {"cell": {"a": 4.872, "b": 7.019, "c": 8.162, "alpha": 93.37, "beta": 94.23, "gamma": 107.41}, "sites": [["Zn", "1a", 0, 0, 0], ["Zn", "1h", 0.5, 0.5, 0.5], ["S", "2i", 0.0259, 0.6528, 0.2732], ["S", "2i", 0.3626, 0.7445, 0.8147], ["O", "2i", 0.0977, 0.8241, 0.1778], ["O", "2i", 0.1425, 0.8444, 0.8191], ["O", "2i", 0.1228, 0.3228, 0.5833], ["O", "2i", 0.2654, 0.5736, 0.3048], ["O", "2i", 0.2092, 0.5135, 0.8567], ["O", "2i", 0.4131, 0.1934, 0.0498], ["O", "2i", 0.4609, 0.7342, 0.6521]], "relaxed_in": "r²SCAN", "starting_structure": "a guess, made by putting other elements into another crystal's structure, and relaxing or resizing it with learned potentials"}, "values": {"conductivity_W_per_m_K": null}, "ground_state": {"method": "r²SCAN", "program": "dft", "energy_above_hull_meV_per_atom": 0, "magnetic_order": "none"}, "notes_on_the_results": {"notes": ["The conductivity isn't settled, since the calculation gives its phonons a mean width of 10.3% of their frequencies, which is too wide for the method, whose limit is 8%. That width may be the method's error, since the crystal has stiff bonds, with phonons up to 1357 cm⁻¹, and where such bonds swing, as in a molecular ion, this method can overstate four-phonon scattering. Without four-phonon scattering, whose calculated rates are unsure once they are so high, the mean width would be 4.3%. The fitted force constants give no imaginary phonon.", "The solution itself came to 1.00 W/(m K), as a mean over directions. That and the figures below may be far off, and count as no values. In our tests, crystals that were too anharmonic mostly came out at 0.4 to 0.9 times their measured conductivities, but CuI at 4 times. The force constants were fitted to the forces in 142 randomly displaced supercells, with Born charges found by perturbation theory with r²SCAN.", "By direction, the solution came to 1.09 W/(m K) along a, 1.06 along b and 0.92 along c, and its principal values are 0.88, 0.94 and 1.19. The lowest lies 34° from c.", "The heat capacity is 2.65 MJ/(m³ K). In displacements as large as classical thermal motion's, the cubic forces are 18% of the harmonic ones. The strongest bonds set that figure, which says little of a loosely held atom. Over all the modes, most of which carry little heat, the phonons' widths are on average 10.3% of their frequencies, and would be 4.3% without four-phonon scattering. Four-phonon collisions make 41% of the scattering of those that carry the heat.", "Half of the heat is carried by phonons below 51 cm⁻¹, and nine tenths below 444, in a spectrum that reaches 1357 and whose widest gap runs from 817 to 1055. Half is carried by free paths of over 3.1 nm, in modes that hold 0.87% of the heat capacity. Half is carried by phonons that are faster than 2.5 km/s, and half by those that live longer than 1.2 ps. These medians follow whichever modes still carry the heat, so more scattering can raise them.", "By frequency, in steps of 100 cm⁻¹ from zero, the shares of the heat are 72, 13, 4, 1, 0, 3, 0 and 3%, with 3% above 800. By branch, counted from the lowest at each wavevector, the first 6 carry 23, 24, 15, 5, 3 and 2%, and the other 54 together 27%.", "These are the 8 modes with the largest shares of the heat on this mesh of 315 wavevectors, each with its number of equivalent wavevectors, its frequency, speed and lifetime, and their joint share: branch 3 at q = (0, 1/7, 0), ×2, 33 cm⁻¹, 4.7 km/s, 7.7 ps, 5.7%; branch 2 at q = (1/9, 0, 0), ×2, 23 cm⁻¹, 2.9 km/s, 7.0 ps, 2.3%; branch 1 at q = (0, 0, 1/5), ×2, 19 cm⁻¹, 2.5 km/s, 7.8 ps, 2.1%; branch 2 at q = (0, 1/7, 0), ×2, 21 cm⁻¹, 3.0 km/s, 6.1 ps, 1.9%; branch 2 at q = (0, 0, 1/5), ×2, 27 cm⁻¹, 3.2 km/s, 4.0 ps, 1.9%; branch 3 at q = (0, 0, 1/5), ×2, 35 cm⁻¹, 4.0 km/s, 2.6 ps, 1.8%; branch 1 at q = (0, 1/7, 0), ×2, 17 cm⁻¹, 2.7 km/s, 7.5 ps, 1.8%; branch 2 at q = (−1/9, 1/7, 1/5), ×2, 34 cm⁻¹, 2.9 km/s, 6.0 ps, 1.7%. The modes nearest Γ also stand for the longer waves that the mesh misses, so their shares, and those of the lowest frequencies, depend on the mesh. The four-phonon rates are sampled at random, so the lifetime and share of a mode that is scattered mostly that way can be far off.", "It would be 54% higher without four-phonon scattering, the same with one isotope of each element, and the same by relaxation times. Tunnelling between modes gives 54% of it, or 0.55 W/(m K), which is left out of the shares of the heat above. Our own correction for the longest sound waves, which phono3py's mesh samples poorly, gives 7% of the conductivity. In grains of 100 nm, whose walls scatter every phonon, it is 0.97 W/(m K), or 97% as much. That includes 0.55 W/(m K) of tunnelling, which was calculated again with the walls' scattering added to the modes' widths. Of the heat in those grains, tunnelling aside, half is carried below 56 cm⁻¹ and nine tenths below 551, and the lowest three branches carry 60%. With tunnelling, the conductivity within such a grain is 1.06 W/(m K) along a, 1.01 along b and 0.89 along c. Tunnelling isn't calculated again for the mean values without four-phonon scattering and with one isotope of each element, but is held at 0.55 W/(m K).", "By the fitted force constants, the lowest optical mode at Γ is 64 cm⁻¹, with 67% of its kinetic energy on O (17% on O2 and 14% on O1) and 33% on S (19% on S2 and 14% on S1); and the lowest mode of the waves that double the cell, at q = (0, 1/2, 1/2), is 37 cm⁻¹, with 42% of its kinetic energy on O, 41% on Zn (26% on Zn2 and 15% on Zn1) and 17% on S. Under 40 cm⁻¹ the fit can be off by tens of cm⁻¹, and can hide a weak instability. A mode can be low because its atoms are heavy, so these shares needn't show which atom is held most loosely.", "At 600 K its phonons are strongly damped. Heat then also shifts their frequencies, which is left out, and can change the value by a third or more. The widths and the four-phonon share may be too high, and the conductivity too low, since the crystal has stiff bonds, with phonons up to 1357 cm⁻¹, and where such bonds swing, as in a molecular ion, this method can overstate four-phonon scattering.", "A separate calculation of its harmonic spectrum, by frozen waves, found no imaginary mode at its own wavevectors."]}, "run_times": {"this_property": ["Drawing of randomly displaced supercells: 3 s on 4 vCPUs (AMD EPYC).", "r²SCAN single point, 130 runs: from 7 s (80 atoms, 4 k-points) to 21 s (100 atoms, 2×2×2 k-mesh) on 16 vCPUs (AMD EPYC), summing to 25 min.", "r²SCAN single point, 16 runs (60 atoms, 4 k-points): 14 to 18 s each on 4 vCPUs (AMD EPYC), summing to 4.5 min.", "r²SCAN DFPT permittivity and Born charges with their ground state (20 atoms, 40 k-points, further k-points of its own for the field's response): 18 s on 16 vCPUs (AMD EPYC).", "phono3py and FourPhonon, phonon Boltzmann transport with three-phonon scattering and randomly sampled four-phonon processes, after a fit of force constants to given forces (20 atoms, 315 three-phonon q-points): 13 min on 16 vCPUs (Intel Xeon).", "Together these used 10 vCPU-hours."]}}